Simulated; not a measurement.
{"formula": "Y4PdZn", "space_group": "F-43m", "property": "electric field gradients and quadrupole couplings", "method": {"name": "r²SCAN", "program": "our DFT code", "known_error": "In our tests on 74 crystals, 83 quadrupole couplings of various elements lay typically 10% from the measured ones, and within 25% four times in five, though small ones can be far off."}, "notes": ["The gradients are for atoms at rest. Vzz is the tensor's principal value of largest size. A coupling is the size of eQVzz/h, for the isotope's tabulated quadrupole moment Q (Stone, IAEA, INDC(NDS)-0833, 2021). A site's number counts its element's sites in the structure's order.", "The gradient at Pd is what is left of large parts that cancel. In our repeats of gradients over 0.3 × 10²¹ V/m² that passed our other checks, our DFT code's and VASP's sizes differed by over a quarter at 3 of 36 sites of Pd and 12 of 55 of Pt."], "caution": "Some of these results are doubtful; see the notes after them.", "values": {"sites": {"Y1": {"Vzz_1e21_V_per_m2": -2.46, "asymmetry": 0.0}, "Y2": {"Vzz_1e21_V_per_m2": 1.37, "asymmetry": 0.16}, "Y3": {"Vzz_1e21_V_per_m2": -4.69, "asymmetry": 0.05}, "Pd": {"Vzz_1e21_V_per_m2": 13.8, "asymmetry": 0.0, "isotope": "105Pd", "quadrupole_coupling_size_MHz": 220, "highest_NQR_line_MHz": 65.9}, "Zn": {"Vzz_1e21_V_per_m2": 2.28, "asymmetry": 0.0, "Vzz_axis": "along ⟨111⟩", "isotope": "67Zn", "quadrupole_coupling_size_MHz": 6.73, "highest_NQR_line_MHz": 2.02}}}, "structure": {"cell": {"a": 13.533}, "sites": [["Y", "16e", 0.1099, 0.1099, 0.1099], ["Y", "24f", 0.3153, 0, 0], ["Y", "24g", 0.5597, 0.25, 0.25], ["Pd", "16e", 0.8964, 0.8964, 0.8964], ["Zn", "16e", 0.331, 0.331, 0.331]], "relaxed_in": "r²SCAN", "starting_structure": "a calculated one from the Alexandria database"}, "ground_state": {"method": "r²SCAN", "program": "our DFT code", "energy_above_hull_meV_per_atom": 24, "magnetic_order": "none"}, "notes_on_the_results": {"notes": ["Among the atoms of Zn, Vzz lies along 4 different directions.", "At Y1, Y2, Y3 and Pd, a coarser mesh of k-points may change the gradient by up to a quarter, or by 0.04 × 10²¹ V/m² where it is small."]}, "run_times": {"this_property": ["Our DFT code, r²SCAN single point with electric field gradients, 2 runs (24 atoms): 25 s (6×6×6 k-mesh) and 57 s (7×7×7 k-mesh) on 16 vCPUs (Intel Xeon)."]}}